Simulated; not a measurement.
{"formula": "Sr2GeSe4", "space_group": "P2_1/m", "property": "refractive index and optical absorption", "method": {"name": "r²SCAN+rVV10 by independent particles, moved to HSE06's gap, without excitons, local fields, phonons or spin–orbit coupling", "program": "dft", "known_error": "In our tests on 54 crystals with direct gaps over 1.2 eV, it missed the refractive index measured below the gap by 3% on average, while Abbe numbers were about a quarter too high, and absorption near the edge was often only half the measured."}, "notes": ["The onsets share the error of HSE06's gap. In our tests on 150 semiconductors to which it gave 1 to 4 eV, HSE06 missed the measured gap by 0.3 eV on average, and was up to about 1 eV too narrow in ionic ones.", "The remaining notes are on the crystal's structure and ground state.", "The gap in r²SCAN+rVV10 is typically 20 to 30% too narrow, by our tests."], "values": {"refractive_index_at_long_wavelengths": 2.39, "electronic_permittivity": 5.69, "refractive_index_at_589_nm": 2.56, "refractive_index_at_589_nm_by_polarisation": {"nearly perpendicular to the bc plane": 2.52, "at 8° from c": 2.56, "along b": 2.59}, "birefringence_at_long_wavelengths": 0.033, "birefringence_at_589_nm": 0.071, "abbe_number": null, "onset_of_direct_absorption_at_1_per_μm_eV": 2.37, "onset_above_band_gap_eV": 0.12, "onset_of_direct_absorption_at_10_per_μm_eV": 3.44, "direct_absorption_at_589_nm_per_μm": 0, "efficiency_of_an_ideal_solar_cell_0.5_μm_thick_by_direct_absorption_percent": 13.3}, "structure": {"cell": {"a": 7.002, "b": 6.978, "c": 8.461, "beta": 107.83}, "sites": [["Sr", "2e", 0.2304, 0.25, 0.0575], ["Sr", "2e", 0.2556, 0.25, 0.5638], ["Ge", "2e", 0.774, 0.25, 0.1969], ["Se", "2e", 0.5865, 0.25, 0.3847], ["Se", "2e", 0.5945, 0.25, 0.9132], ["Se", "4f", 0.0005, 0.0076, 0.7427]], "relaxed_in": "r²SCAN+rVV10", "starting_structure": "a calculated one from the Open Quantum Materials Database"}, "ground_state": {"method": "r²SCAN+rVV10", "program": "dft", "energy_above_hull_meV_per_atom": 13, "magnetic_order": "none"}, "notes_on_the_results": {"notes": ["Every transition is moved up by 0.52 eV, which makes the least direct gap 2.30 eV, as in HSE06. The band gap in HSE06 is 2.25 eV, and without phonons nothing is absorbed between the two.", "The transition across r²SCAN+rVV10's least direct gap, at Γ, is allowed: its Kane energy 2|p|²/m is 1.33 eV, as a mean over polarisations.", "Some polarisation reaches 1 per μm at 2.31 eV, and at 2.95 eV all of them do, a spread of 0.64 eV. The first polarisation lies along b and the last at 5° from c, 90° apart.", "Up to 9 eV, the mean ε₂, smoothed by 0.1 eV, has peaks of 3.1 at 4.0 eV and 12 at 6.7 eV.", "The mean index rises by 0.1430 from 656 to 486 nm, for an Abbe number of 10.9, which doesn't count, since the crystal absorbs at or near those wavelengths.", "Sunlight (AM1.5G) offers 9.8 mA/cm² above the band gap of 2.25 eV, of which a film 500 nm thick on a mirror, with no reflection at its front, absorbs 7.4 by direct transitions. With only the radiative loss of a perfect absorber with that gap, a film's efficiency would be 13.3%.", "The remaining notes are on the crystal's structure and ground state.", "The crystal lies 13 meV per atom above another structure of this formula, a measured one (COD 1536638) in space group Ama2."]}, "run_times": {"this_property": ["HSE06 single point with band energies (14 atoms, 24 k-points, bands at 4 k-points): 28 s on 16 vCPUs (AMD EPYC).", "r²SCAN+rVV10 single point with independent-particle optics (14 atoms, 48 k-points, 188 bands, k·p interpolation between the k-points): 2.0 min on 4 vCPUs (AMD EPYC).", "r²SCAN+rVV10 single point with independent-particle optics (14 atoms, 48 k-points, 1 k-point for the optics, 46 empty bands): 47 s on 4 vCPUs (AMD EPYC).", "Together these used 19 vCPU-minutes."]}}